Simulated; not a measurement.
{"formula": "CsSrVI6", "space_group": "C2", "property": "Bader charges", "method": {"name": "r²SCAN+U+rVV10 (U = 1 eV on V), with Bader's analysis of the density", "program": "our DFT code", "known_error": "In our tests on over 100 crystals, our DFT code's and VASP's mean charges of an element differed by 0.01 e in the median, and by about 0.3 e at most, in perchlorates, where our DFT code's match a calculation with all the electrons."}, "notes": ["A Bader charge is not an oxidation state: in a salt it's usually smaller, and in an alloy it also counts how the atoms share the space.", "Our own script averages the atoms' charges, and gives any maximum of the density on a bond between two like atoms of a non-metal or metalloid to those atoms.", "The values leave out spin–orbit coupling.", "The remaining notes are on the crystal's structure and ground state.", "In our tests on five chlorides and bromides, the gap in r²SCAN with a U was up to 1.5 eV too narrow.", "With spin–orbit coupling a gap in r²SCAN+U+rVV10 is usually too narrow, so it needn't be nearer the real one than the gap without.", "r²SCAN+U+rVV10 can choose the wrong magnetic order, or give one to a crystal that really has none.", "With a U, an order of the d orbitals can distort a crystal far more than it really does."], "caution": "The crystal's structure or ground state is in some doubt; see the notes after the results.", "values": {"mean_charges_e": {"Cs": 0.84, "Sr": 1.54, "V": 1.48, "I": -0.64}, "mean_basin_volumes_Å3": {"Cs": 41.1, "Sr": 20.6, "V": 11.8, "I": 54.2}}, "structure": {"cell": {"a": 7.775, "b": 13.982, "c": 8.02, "beta": 90.87}, "sites": [["Cs", "2a", 0, 0, 0], ["Sr", "2b", 0, 0.3395, 0.5], ["V", "2b", 0, 0.6675, 0.5], ["I", "4c", 0.1232, 0.524, 0.2872], ["I", "4c", 0.1455, 0.8042, 0.2893], ["I", "4c", 0.2039, 0.1734, 0.2986]], "relaxed_in": "r²SCAN+U+rVV10 (U = 1 eV on V)", "starting_structure": "a calculated one from the Alexandria database"}, "ground_state": {"method": "r²SCAN+U+rVV10", "program": "our DFT code", "energy_above_hull_meV_per_atom": 94, "magnetic_order": "ferromagnetic", "kind_of_order_is_decided_in_this_method": false}, "notes_on_the_results": {"notes": ["The basins leave out 8% of the cell, where the density is under 0.001 electrons per bohr³.", "The remaining notes are on the crystal's structure and ground state.", "The crystal's relaxation began in space group P312 with 9 atoms in the primitive cell, and didn't keep that symmetry.", "The magnetic order is undecided, since the lowest states are too close to rank with confidence. The spins lie 7.8 Å or more apart and hardly couple, so they would be paramagnetic at all but the lowest temperatures.", "The gap depends on the order: in r²SCAN+U+rVV10 and on the same k-points, another state, with opposed spins and no net moment, has a gap that is 0.10 eV wider."]}, "run_times": {"this_property": ["Our DFT code, r²SCAN+U+rVV10 single point with Bader charges (9 atoms, 144 k-points, spin-polarised): 1.9 min on 16 vCPUs (Intel Xeon)."]}}